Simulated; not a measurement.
{"material": "6 layers of BN, stacked as Ab Ca Ab Bc Ca Ab", "series": ["6 layers of BN: the stacking changes"], "method": "Plane-wave PAW DFT in VASP, with static nuclei and a dipole correction, for a free-standing stack. It's relaxed in r²SCAN+rVV10 at 550 eV and 15×15 k-points, and again in each of rev-vdW-DF2, optB86b-vdW and LDA, on that method's own lattice. The lattice is the lone layer's. HSE06-D3(BJ) gives single points on the r²SCAN+rVV10 structures, at 450 eV and 9×9 k-points. Levels are generalised Kohn–Sham ones, on the mesh and the lines of symmetry, or for HSE06 on its mesh and at the main method's edges and valleys. Spin–orbit coupling is left out unless it's named, and starts with spin were tried in r²SCAN+rVV10. Each layer's type of structure is assumed, and it may never have been made in that form. The stacking is chosen, and keeps its threefold symmetry. It needn't be the lowest. The FFT grids are set by hand, so that compared runs share them, and VASP warns wherever one is under its accurate size.", "definitions": "A stacking's letters are its planes' sites from the bottom, with capitals for the anions and a space between layers. Two layers are parallel if the sites run the same way from the first plane of each to its second. The binding energy is against the layers alone on the same lattice, per area of one interface, and a spacing is between the facing planes of atoms. The potential's step is the electrostatic potential in the vacuum above less that below, and so is positive where the dipole points up. An electron's vacuum level is that much higher below than above. The polarisation is the dipole per area, which is ε₀ times the step. The moved electrons are those that cross the middle of a gap as the layers are put together.", "known_errors": ["Against measurements, r²SCAN+rVV10's mean absolute error, as a share of their mean, is 16% for the steps of BN's and four dichalcogenides' parallel stacks of 2 to 6 layers (chiefly Wang et al., arXiv:2108.07659, and Cao et al., arXiv:2407.20303; 14 values, mostly too low; 18% in changes between like cases, with 13 of 16 the right way; mark met); 0.3% for hexagonal layers' lattice constants, against their bulk crystals' (11 values, mostly too high; 2.2% in changes between like cases, with 53 of 53 the right way; mark met); 1.6% for the distances between layers' middles, against their bulk crystals' (13 values, mostly too high; 3.4% in changes between like cases, with 67 of 67 the right way; mark met). The marks are our own, and were set beforehand.", "r²SCAN+rVV10's steps are 10% off measured ones in bilayers and 20% in thicker stacks, for BN and dichalcogenides. It puts MoS₂'s above those of WS₂, MoSe₂ and WSe₂, where the one study of all four puts it lowest.", "The LDA has no long-range dispersion. Its binding energies in an early sample of bilayers differ from r²SCAN+rVV10's by 34% (144 cases, mostly below, and 50% at worst).", "Band edges and gaps weren't checked against measurements. These methods' gaps, HSE06's included, are usually under a free layer's quasiparticle gap."], "layers": [{"layer": "BN", "structure": "a flat honeycomb", "r²SCAN+rVV10": {"own_lattice_constant_A": 2.498, "strain_percent": 0.0, "size_of_its_own_step_V": 0.0}}], "each_layer_against_the_one_below": ["parallel", "parallel", "parallel", "parallel", "parallel"], "lattice_constant_A": {"r²SCAN+rVV10": 2.498, "rev-vdW-DF2": 2.509, "optB86b-vdW": 2.51, "LDA": 2.489}, "binding_energy_meV_per_A2": {"r²SCAN+rVV10": 21.7, "LDA": 10.28}, "spacings_from_the_bottom_A": {"r²SCAN+rVV10": [3.274, 3.261, 3.261, 3.263, 3.277], "rev-vdW-DF2": [3.269, 3.258, 3.26, 3.261, 3.272], "optB86b-vdW": [3.255, 3.247, 3.249, 3.25, 3.258], "LDA": [3.224, 3.229, 3.233, 3.233, 3.228]}, "potential's_step_mV": {"r²SCAN+rVV10": 374.2, "rev-vdW-DF2": 425.0, "optB86b-vdW": 438.2, "LDA": 443.1, "HSE06-D3(BJ)": 355.0}, "methods_agree_on_its_sign": "yes", "polarisation_pC_per_m": {"r²SCAN+rVV10": 3.313, "rev-vdW-DF2": 3.763, "optB86b-vdW": 3.88, "LDA": 3.923, "HSE06-D3(BJ)": 3.143}, "rise_of_the_mean_potential_at_the_atoms_from_each_layer_to_the_next_mV": {"r²SCAN+rVV10": [-90.3, 123.1, 125.2, 122.3, 93.9], "rev-vdW-DF2": [-102.9, 138.0, 141.9, 140.0, 108.0], "rev-vdW-DF2 with spin–orbit coupling": [-102.9, 138.0, 141.9, 140.0, 108.0], "optB86b-vdW": [-112.5, 141.7, 146.3, 144.9, 117.9], "LDA": [-126.4, 142.6, 147.7, 147.8, 131.4], "HSE06": [-86.9, 115.9, 119.2, 116.6, 90.1]}, "electrons_moved_up_across_each_gap_1e12_per_cm2": {"r²SCAN+rVV10": [2.99, -3.27, -3.23, -3.21, -2.95]}, "gap_eV": {"r²SCAN+rVV10": 4.575, "rev-vdW-DF2": 3.922, "rev-vdW-DF2 with spin–orbit coupling": 3.922, "optB86b-vdW": 3.923, "LDA": 3.783, "HSE06": 5.327}, "valence_and_conduction_edges_against_the_vacuum_above_eV": {"r²SCAN+rVV10": [-5.645, -1.07], "rev-vdW-DF2": [-5.527, -1.606], "rev-vdW-DF2 with spin–orbit coupling": [-5.527, -1.606], "optB86b-vdW": [-5.477, -1.554], "LDA": [-5.59, -1.807], "HSE06": [-6.201, -0.874]}, "their_places": {"r²SCAN+rVV10": ["0.95 of the way from Γ to K, with 14%, 79%, 7%, 0%, 0% and 0% on the layers from the bottom", "M, with 0%, 2%, 8%, 24%, 38% and 27% on the layers from the bottom"], "rev-vdW-DF2 with spin–orbit coupling": ["0.98 of the way from Γ to K, with 5%, 93%, 2%, 0%, 0% and 0% on the layers from the bottom", "M, with 0%, 1%, 6%, 21%, 39% and 32% on the layers from the bottom"], "HSE06": ["0.95 of the way from Γ to K, with 16%, 76%, 8%, 0%, 0% and 0% on the layers from the bottom", "M, with 0%, 2%, 9%, 24%, 38% and 27% on the layers from the bottom"]}, "r²SCAN+rVV10_structure": {"cell_A": [[2.1632, -1.2489, 0.0], [2.1632, 1.2489, 0.0], [0.0, 0.0, 30.0]], "fractional_positions": {"N": "0.0000 0.0000 0.2278; 0.6667 0.6667 0.3369; 0.0000 0.0000 0.4456; 0.3333 0.3333 0.5543; 0.6667 0.6667 0.6631; 0.0000 0.0000 0.7723", "B": "0.3333 0.3333 0.2278; 0.0000 0.0000 0.3369; 0.3333 0.3333 0.4456; 0.6667 0.6667 0.5543; 0.0000 0.0000 0.6631; 0.3333 0.3333 0.7723"}}, "run_times": ["r²SCAN+rVV10 relaxation in VASP, 3 runs (2 atoms): 38 to 73 s each on 8 vCPUs (AMD EPYC).", "r²SCAN+rVV10 relaxation in VASP (12 atoms): 696 s on 16 vCPUs (AMD EPYC).", "r²SCAN+rVV10 single point and bands in VASP (12 atoms): 248 s on 32 vCPUs (AMD EPYC).", "rev-vdW-DF2 relaxation in VASP, 2 runs (2 atoms): 42 to 56 s each on 8 vCPUs (AMD EPYC).", "rev-vdW-DF2 relaxation in VASP (12 atoms): 492 s on 16 vCPUs (AMD EPYC).", "rev-vdW-DF2 single point and bands in VASP (12 atoms): 141 s on 16 vCPUs (Intel Xeon).", "rev-vdW-DF2 single point and bands with spin–orbit coupling in VASP (12 atoms): 412 s on 32 vCPUs (AMD EPYC).", "optB86b-vdW relaxation in VASP, 2 runs (2 atoms): 42 to 58 s each on 8 vCPUs (AMD EPYC).", "optB86b-vdW relaxation in VASP (12 atoms): 387 s on 16 vCPUs (AMD EPYC).", "optB86b-vdW single point and bands in VASP (12 atoms): 79 s on 16 vCPUs (AMD EPYC).", "LDA relaxation in VASP, 2 runs (2 atoms): 17 to 36 s each on 8 vCPUs (AMD EPYC).", "LDA relaxation in VASP (12 atoms): 182 s on 16 vCPUs (AMD EPYC).", "LDA single point and bands in VASP (12 atoms): 51 s on 16 vCPUs (AMD EPYC).", "r²SCAN+rVV10 single points with spin in VASP (12 atoms): 749 s on 16 vCPUs (AMD EPYC).", "r²SCAN+rVV10 single points of the layers, together and alone, in VASP (12 atoms): 427 s on 16 vCPUs (AMD EPYC).", "HSE06-D3(BJ) single point in VASP (12 atoms): 182 s on 32 vCPUs (AMD EPYC)."]}